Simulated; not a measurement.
{"formula": "SnTe", "space_group": "Fm-3m", "property": "the optical frequencies, with the atoms that move in each", "method": {"name": "lattice dynamics at Γ, starting from the crystal as relaxed in MS2", "program": "VASP 6.6.1", "run_in": "MS2", "as_run": ["VASP calculated the vibrations at Γ from displacements in MS2, for the relaxed crystal."], "in_general": "The harmonic frequencies at the zone centre of the primitive cell are calculated in the ground state's own method and magnetic order, for a metal or an insulator. They leave out the longitudinal shift, anharmonicity and the rest of the zone, so they can't show that a crystal is stable. Against 15 or more crystals' measurements, r²SCAN's and HSE06's highest frequency was typically 2 or 3% off, more if soft. Our DFT code gives the force constants, or VASP the forces on displaced atoms, from which our own scripts take them. The scripts impose the crystal's symmetry and the acoustic sum rule, and find the modes."}, "notes": ["VASP calculated the vibrations at Γ from displacements in MS2, for the relaxed crystal."], "structure": {"cell": {"a": 6.278}, "sites": [["Sn", "4a", 0, 0, 0], ["Te", "4b", 0.5, 0.5, 0.5]], "relaxed_in": "MS2", "starting_structure": "a measured one from the Crystallography Open Database"}, "values": {"lowest_optical_vibration_at_Γ_in_cm⁻¹": 29, "highest_vibration_at_Γ_without_the_longitudinal_shift_in_cm⁻¹": 29}, "notes_on_the_results": {"notes": ["Optical vibrations at Γ in cm⁻¹: 29 (×3). Its kinetic energy is 52% Sn and 48% Te.", "Each element's frequency in cm⁻¹, if one of its atoms moved in every primitive cell, all in step, with the other atoms held, as a root mean square over sites and directions: Sn 21 and Te 20. The root mean square of all the frequencies at Γ, with the three acoustic ones as zero, is 21 cm⁻¹."]}, "run_times": {"this_calculation": ["VASP, MS2 forces in one displaced cell for Γ phonons, 4 runs (2 atoms, 15×15×15 k-mesh): 7.2 to 9.5 min each on 4 vCPUs (AMD EPYC), summing to 32 min."]}}